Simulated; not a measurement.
{"formula": "CaBiSc2O6", "space_group": "R3", "property": "magnetic ground state among collinear orders", "method": {"name": "r²SCAN", "program": "dft", "known_error": "On insulators without a U in our tests, it told rightly whether a magnet has a net moment or is an antiferromagnet in 124 of 135, missed measured ordered moments by 0.4 μB on average, and gave an order to 9 of 22 that really have none. Its competing phases and elements may have used any of our builds. Put on one zero, their energies agreed within 0.13 meV per atom in nine of ten, but about one magnetic run in fifty ended in another state."}, "notes": ["The moments are spins alone, and a site's is that within a sphere whose radius is about 0.4 of its atom's shortest bond.", "A label such as O1 counts that element's sites, in the structure's order.", "The values with spin–orbit coupling rest on a further run, with no atom moved and the spins started along c. All the others leave it out."], "caution": "Some of these results are doubtful; see the notes after them.", "structure": {"cell": {"a": 5.605, "c": 14.448}, "sites": [["Ca", "3a", 0, 0, 0], ["Bi", "3a", 0, 0, 0.4902], ["Sc", "3a", 0, 0, 0.2765], ["Sc", "3a", 0, 0, 0.7768], ["O", "9b", 0.017, 0.3915, 0.5414], ["O", "9b", 0.0265, 0.6162, 0.0457]], "relaxed_in": "r²SCAN", "starting_structure": "a calculated one from the Alexandria database"}, "values": {"magnetic_order": "antiferromagnetic", "kind_of_order_is_decided_in_this_method": false, "net_moment_μB_per_formula_unit": 0.0, "site_moments_μB": {"Bi": [0.11, -0.11], "O1": [0.19, -0.19], "O2": [0.06, -0.06]}, "with_spin_orbit": {"sizes_of_spin_moments_μB": {"O": {"from": 0.06, "to": 0.19}}}, "without_it_on_the_same_k_points": {"sizes_of_spin_moments_μB": {"O": {"from": 0.06, "to": 0.19}}}, "list_of_orders": [{"order": "the ground state's order (spins opposed in none of the O1–O1 pairs at 2.89 Å and all at 4.84 Å)", "energy_meV_per_magnetic_atom": -0.9}, {"order": "parallel spins", "energy_meV_per_magnetic_atom": 0}, {"order": "spins opposed in 2/3 of the O1–O1 pairs at 2.89 Å and 2/3 at 4.84 Å", "energy_meV_per_magnetic_atom": 0.8}, {"order": "spins opposed in 2/3 of the O1–O1 pairs at 2.89 Å and 1/3 at 4.84 Å", "energy_meV_per_magnetic_atom": 1.2}]}, "ground_state": {"method": "r²SCAN", "program": "dft", "energy_above_hull_meV_per_atom": 76}, "notes_on_the_results": {"notes": ["By their coarse meshes of k-points, the list's energies can be several meV off.", "The magnetic order is undecided, since the lowest states are too close to rank with confidence. One of them has a net moment of 1.0 μB per formula unit, and the values are for another. Spins are parallel out to 3.72 Å, and opposed in all of the Bi–O1 pairs at 4.46 Å and in all of the O1–O1 pairs at 4.84 Å.", "This is the lowest state found from ten collinear starts. The list's distances and energies, per magnetic atom, are from rougher runs with fewer k-points, on the structure relaxed from parallel spins. With the full k-points, and relaxed only where that promised a gain, this state lies 0.9 meV per magnetic atom below parallel spins. Relaxing this order promised next to no gain, so its structure is the one to which the parallel start relaxed. The gap depends on the order: in r²SCAN and on the same k-points, another state, with a net moment of 1.0 μB per formula unit, has a gap that is 0.30 eV narrower. The list leaves out the state without moments, which lies at +28. The atoms that count as magnetic here are all of the Bi and half of the O.", "Where a spin is spread over several atoms, as here, the gap in r²SCAN was typically about half of HSE06's in our tests.", "By the formula's charges, its Bi has a partly filled s shell, so in the real crystal those ions may split into two valences, and have no moments. In our tests the lowest forms of BaBiO₃, SrBiO₃ and BiO₂ had two Bi sites and no moments."]}}